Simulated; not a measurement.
{"formula": "Sr2FeMoO6", "space_group": "P2_1/c", "property": "orbital make-up of the electronic states", "method": {"name": "r²SCAN+U (U = 2.5 eV on Fe and 2.7 eV on Mo), with Löwdin's projections of the states", "program": "our DFT code", "known_error": "In our tests on eleven compounds of Cr to Ni, VASP's U, which acts on other orbitals than our DFT code's, gave the d states 1 to 9 points more of the valence edge, in one made the lowest empty state another band's, and moved the d states' centre up by up to 0.4 eV and the anion's p down by up to 0.6 in the five where those were compared, while another choice of orbitals often changes a share by 10 to 60% of itself."}, "notes": ["Our DFT code projects the states on free atoms' orbitals, made orthogonal by Löwdin's method, and our own script averages over energy, so counts and shares are approximate.", "A shell's centre is the mean energy of the middle 80% of its filled states, over all its element's atoms, and its marks are the means around their 10% and 90% points. Its count includes its share of the bonds, so a formally empty shell has one too.", "What a shell has below the lowest energy that is counted, as in the 2s bands of N, O and F, is left out, so its count can be short.", "Energies are from the valence-band top, and states are counted down to −12 eV. A shell may have gaps between its marks, so its centre is a mean and needn't be a level. Weight in a distant band can pull a mark far out, and the centre too.", "The U lowers the filled states of the shell that it acts on and raises the empty ones, so these figures depend on its size.", "The shares of the highest filled and the lowest empty state are means over any states that are degenerate with them. Those within 0.3 eV can differ, since a flatter band nearby can outweigh that state.", "The rest of the states lies in shells that aren't named, such as most elements' outer s, or in no orbital, as between the atoms. Most metals' empty p shells aren't projected on, so their neighbours' counts and shares take in part of that weight.", "The empty d shell of Sr is projected on for the shares, and not for the counts.", "The d shell of Sr is wide enough to take in part of the neighbours' states, so its weight in the filled states can be too high.", "The remaining notes are on the crystal's structure and ground state.", "The gap in r²SCAN+U may be too narrow, but a U on Mo or W can also open a gap in a crystal that is really a metal.", "r²SCAN+U can choose the wrong magnetic order, or give one to a crystal that really has none."], "caution": "The crystal's structure or ground state is in some doubt; see the notes after the results.", "values": {"filled_shells": {"Fe 3d": {"electrons_per_atom": 5.7, "centre_eV": -6.76, "lower_mark_eV": -8.1, "upper_mark_eV": -2.8}, "Mo 4d": {"electrons_per_atom": 3.5, "centre_eV": -5.29, "lower_mark_eV": -6.9, "upper_mark_eV": -1.2}, "O 2p": {"electrons_per_atom": 5.1, "centre_eV": -3.91, "lower_mark_eV": -6.4, "upper_mark_eV": -2.2}}, "shares_within_0.3_eV_of_the_valence_band_top_percent": {"Mo 4d": 44, "O 2p": 41, "Fe 3d": 7, "Sr 4d": 3, "the rest": 4}, "shares_within_0.3_eV_of_the_conduction_band_bottom_percent": {"Mo 4d": 44, "Fe 3d": 39, "O 2p": 12, "Sr 4d": 3, "the rest": 2}, "shares_of_the_highest_filled_state_percent": {"Mo 4d": 47, "O 2p": 45, "Sr 4d": 3, "the rest": 5}, "shares_of_the_lowest_empty_state_percent": {"Fe 3d": 43, "Mo 4d": 41, "O 2p": 11, "Sr 4d": 3, "the rest": 2}, "other_spins_edge_below_the_valence_band_top_eV": 1.15, "other_spins_edge_above_the_conduction_band_bottom_eV": 1.39, "top_and_bottom_have_opposite_spins": false}, "structure": {"cell": {"a": 5.588, "b": 5.571, "c": 9.708, "beta": 125.25}, "sites": [["Sr", "4e", 0.25, 0.0108, 0.7507], ["Fe", "2a", 0, 0, 0], ["Mo", "2d", 0.5, 0, 0.5], ["O", "4e", 0.2212, 0.2226, 0.4786], ["O", "4e", 0.2448, 0.7311, 0.4763], ["O", "4e", 0.2951, 0.0046, 0.2512]], "relaxed_in": "r²SCAN+U (U = 2.5 eV on Fe and 2.7 eV on Mo)", "starting_structure": "a calculated one from the Alexandria database"}, "ground_state": {"method": "r²SCAN+U", "program": "our DFT code", "energy_above_hull_meV_per_atom": 0, "magnetic_order": "ferrimagnetic"}, "notes_on_the_results": {"notes": ["The remaining notes are on the crystal's structure and ground state.", "The electrons with a U may settle in several states, and this is the lowest that a search found in this cell."]}, "run_times": {"this_property": ["Our DFT code, r²SCAN+U single point with density of states, 2 runs (20 atoms, 144 k-points, 700-point k-mesh for the density of states, spin-polarised): 1.9 to 2.0 min each on 16 vCPUs (AMD EPYC).", "Of these, the runs added for the analysis of the shells (methods run: r²SCAN+U) used 30 vCPU-minutes.", "Of these, the runs added for the analysis of the band edges (methods run: r²SCAN+U) used 33 vCPU-minutes.", "A calculation may also rest on runs that weren't added for it."]}}